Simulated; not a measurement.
{"material": "amorphous In₆₂Hf₃₀Sn₈ oxide", "nominal_atomic_percent": {"Hf": 11.15, "In": 23.05, "O": 62.83, "Sn": 2.97}, "how_its_cells_were_made": "The learned potential PET-MAD-S 1.6 cooled 6 melts of about 99 atoms (starting temperature 3700 to 4400 K) at 80 to 250 K/ps, with its pressure corrected to DFT's, to 45% of their starting temperature, and then to 300 K in a few ps. VASP, in r²SCAN+rVV10 without spin, then relaxed each glass's atoms and volume at 0 K. Springs kept the hot anions from pairing. So fast a quench leaves more disorder than a real glass has, and the composition may really crystallise or unmix.", "remarks": ["Some of these results are doubtful; see the notes after them."], "cell": "Number 2 of 4. One cell's values scatter about the glass's.", "atoms_in_the_cell": {"Hf": 11, "In": 24, "O": 64, "Sn": 3}, "structure": {"method": "A learned potential's quench, last relaxed in r²SCAN+rVV10 by our DFT code.", "cubic_cell_side_angstrom": 11.026, "positions_angstrom": {"Hf": [[0.91, 3.2, 9.8], [3.2, 6.3, 6.68], [8.57, 7.48, 3.09], [8.39, 8.11, 8.68], [6.2, 7.86, 6.21], [4.49, 9.51, 8.97], [6.42, 1.9, 7.68], [3.17, 6.25, 10.12], [9.43, 0.66, 7.67], [4.36, 1.61, 10.39], [8.62, 4.35, 3.0]], "In": [[3.11, 3.74, 2.26], [0.4, 3.4, 5.75], [6.44, 7.78, 0.54], [5.82, 1.55, 2.43], [5.39, 4.08, 4.88], [1.67, 0.55, 7.91], [6.1, 9.73, 3.53], [9.18, 5.54, 0.03], [9.41, 10.37, 2.21], [7.35, 10.83, 10.2], [3.43, 3.1, 7.4], [0.19, 10.19, 4.93], [8.66, 1.62, 4.65], [0.29, 6.97, 4.65], [3.87, 6.98, 2.99], [0.4, 2.33, 2.42], [0.87, 8.64, 7.97], [0.18, 5.58, 7.93], [5.86, 4.71, 1.2], [2.05, 9.37, 0.2], [3.3, 9.36, 5.64], [8.08, 5.07, 6.23], [8.09, 2.51, 0.14], [10.68, 0.17, 10.55]], "O": [[7.18, 8.09, 4.35], [2.22, 4.52, 10.38], [10.1, 6.46, 1.78], [8.23, 7.27, 10.53], [2.64, 1.41, 6.29], [9.93, 4.52, 6.71], [8.86, 0.55, 0.56], [8.07, 1.57, 9.14], [1.14, 4.37, 2.09], [0.26, 10.02, 1.15], [2.15, 10.5, 4.34], [2.92, 9.88, 7.66], [1.23, 5.7, 5.94], [5.33, 6.07, 10.64], [10.1, 8.66, 3.89], [7.21, 6.5, 8.03], [6.25, 5.87, 5.66], [3.61, 4.57, 5.89], [6.21, 1.13, 0.34], [4.5, 3.06, 0.82], [10.35, 0.54, 3.58], [1.97, 6.8, 8.33], [10.21, 1.69, 6.12], [5.32, 9.61, 5.5], [3.89, 7.35, 5.07], [4.16, 5.38, 8.38], [1.31, 7.33, 10.88], [4.45, 2.64, 3.67], [9.4, 3.79, 1.19], [4.77, 5.08, 3.01], [3.66, 8.26, 10.27], [7.92, 8.96, 1.8], [6.4, 9.03, 9.82], [10.9, 10.37, 7.0], [10.0, 3.16, 3.77], [2.41, 1.65, 2.15], [7.33, 4.39, 10.51], [2.66, 1.96, 9.22], [10.91, 1.49, 8.8], [7.5, 0.39, 3.33], [5.2, 8.32, 2.12], [1.06, 10.07, 9.47], [0.31, 2.04, 0.31], [7.76, 0.94, 6.52], [9.1, 10.07, 9.16], [1.29, 8.42, 5.88], [1.69, 7.23, 3.11], [10.52, 4.68, 9.72], [4.57, 0.08, 3.18], [1.33, 3.68, 7.74], [5.43, 0.4, 8.81], [7.6, 8.92, 7.07], [7.13, 3.82, 7.65], [10.17, 7.43, 8.07], [3.17, 6.04, 1.2], [4.61, 7.92, 7.55], [9.24, 5.95, 4.33], [7.48, 6.0, 2.06], [5.18, 3.01, 9.1], [5.18, 2.43, 6.3], [7.54, 3.58, 4.64], [7.09, 3.17, 2.07], [3.63, 10.74, 10.56], [1.63, 2.81, 4.24]], "Sn": [[6.12, 4.99, 8.94], [3.0, 1.27, 4.12], [1.07, 6.24, 1.49]]}}, "density": {"method": "The volume that VASP's r²SCAN+rVV10 gave after the learned potential's quench.", "known_error": "It was 4% from the measured density (root mean square) in 45 oxide glasses and dense films.", "g_per_cm3": 7.55}, "thermal_conductivity": {"method": "Calculated by the harmonic theory of Allen and Feldman, in r²SCAN+rVV10 without spin, by our plane-wave PAW DFT code. That relaxed the cell's atoms again at its volume, to 0.003 eV/Å, and found its force constants by perturbation theory, at 500 eV and Γ. They were interpolated to 4×4×4 wavevectors, with the long-ranged forces of the Born charges. A mode's diffusivity sums its couplings to the others by the heat flux, and we gave that sum's delta function a Gaussian's standard deviation of 0.99 meV, which is four spacings of the lower half of the modes. The modes have Bose–Einstein statistics, and the structure is frozen at every temperature. Anharmonicity, the long free paths of sound waves, any electrons' heat and a film's interfaces are left out.", "known_error": "It usually reads low, and it failed its check on films. For about 55 bulk oxide glasses at room temperature, it gave a median 0.8 of the measured value, and 0.65 to 1.1 for eight in ten. About a quarter of those were measured as diffusivities, which we multiplied by our own heat capacities. For 19 oxide and nitride films the median was 0.8 too, but that range was 0.5 to 1.6, and it predicted the changes between one laboratory's films no better than assuming none. In–Zn and In–Ga–Zn oxides read 0.45 to 0.75, and no oxide of Hf or Zr could be checked. Other temperatures are nearly unchecked, and the cold values can be much lower still, as Si₃N₄'s was at 100 K.", "at_300_k_w_per_m_k": 0.787, "along_x_y_and_z_at_300_k_w_per_m_k": [0.797, 0.801, 0.762], "by_temperature_w_per_m_k": {"100 K": 0.424, "150 K": 0.567, "200 K": 0.669, "250 K": 0.738, "300 K": 0.787, "400 K": 0.845, "500 K": 0.876, "600 K": 0.895}}, "dielectric_response": {"method": "Perturbation theory in r²SCAN+rVV10 by our DFT code, on a shifted 2×2×2 mesh, with the ions' part from the harmonic modes at Γ. One soft mode can dominate that part in a cell.", "known_error": "These weren't themselves checked against measurements. In 356 oxide cells both constants were a median 2% above those of a method in VASP, whose static constant erred by about 25% against measured oxides. That one was 1.6 to 1.8 times too high for five of nine films with much La or Zr, and only 0.4 to 0.6 of the four highest measured constants, those of Nb₂O₅, SrTa₂O₆, LaLuO₃ and a bismuth borate.", "electronic_dielectric_constant": 4.33, "static_dielectric_constant": 16.7, "mean_born_charges_e": {"Hf": 4.95, "In": 3.32, "O": -2.28, "Sn": 4.03}}, "notes_on_the_results": {"remarks": ["1 of the 6 melts showed Bragg peaks at first, and ended amorphous only when cooled again, faster.", "1 of the 6 melts ended with crystallites or stacked layers, and is left out.", "One melt gave no relaxation. The relaxation stalled."]}, "run_times": ["r²SCAN+rVV10 relaxation, perturbation theory with a field and Allen–Feldman sums in our DFT code (102 atoms): 929 s on 16 vCPUs (AMD EPYC)."]}